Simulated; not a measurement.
{"series": "one dangling bond's passivants (at H111, a dangling bond on Si, backed by one Ge, one O and one Si) in a stack of SiO₂ on strained Si₀.₅Ge₀.₅(001), by the passivant", "what_changes": "the passivant", "about": "These values are gathered from the members' own records, and the series may have further members that aren't given here. A pair of members is compared in the methods that have both. The methods disagree on it if two put it in opposite orders, each by more than any stated margin, and it's otherwise too close to tell if one is within that margin. Signs are counted likewise. A percentage is null where the mean size is within the margin. Agreement between methods doesn't show that they're right.", "quantities": [{"quantity": "the energy that passivation takes up, in eV, with atoms exchanged with their elements and the Fermi level at mid-gap in Si₀.₅Ge₀.₅", "methods_and_checks": ["Plane-wave PAW DFT, with waves that fade out about a cutoff of 510 eV and end at 561, the one k-point (¼, ¼, ¼) and 0.01 eV of Gaussian smearing. The meta-GGA r²SCAN and the screened hybrid HSE06 each relaxed all the atoms, at a fixed lattice. The learned potential PET-MAD proposed the forms. Each defect is in its lowest held charge, and a group such as OH is whole unless a note says otherwise. A layer's band edges are calculated apart, in the same functional on a k-mesh, and lined up by the potential at its inner atoms. They are the bulk material's, and lack a thin layer's confinement, though a monolayer's are those of the lone sheet. A crystal's have r²SCAN's shift from spin–orbit coupling, which nothing else has, and a glass's lie in the tails of its bands. Against 10 measured activation energies of H₂'s reaction with dangling bonds and of the H's loss, with zero-point terms, HSE06 was 0.35 eV off on average (16% of their size). That missed our marks, but beat predicting no change between like cases. The others' mean misses were: HISS 0.36 eV (17%), r²SCAN 0.39 eV (18%). At the Si and Ge of a channel, its barriers counted from H₂ in the gas were on average 0.33 eV too low (21%), and its energies to free an H atom 0.48 eV too high (18%). Some of the measured barriers count from H₂ dissolved in the oxide, which could move that first error by 0.1 eV (6%) either way. Those are all in Si, SiGe, SiC or SiO₂, and no other material's, passivant's or step's energy was checked. r²SCAN's anharmonic X–H stretches were on average 2.6% from 12 measured ones, some of them on free surfaces. That failed our check, as it did no better between like cases than predicting no change. Against 10 measured levels of dangling bonds at Si and SiC under SiO₂, HSE06 was 0.58 eV off on average (28% of the gap). That failed our check, as it did no better between like cases than predicting no change. On Si its +1/0 levels were on average 0.31 eV too low (28%), and its 0/−1 levels 0.13 eV too high (12%). On SiC those of a C adatom over a second-layer C, which may not be the measured centre, were 2.01 eV too high (62%). Against 46 measured levels of main-group defects in bulk crystals, placed in the middle of such stacks' channels, HSE06 gave a value for 43, and was 0.13 eV off on average (7% of the gap). That missed our marks, but beat predicting no change between like cases. Against 24 measured levels of transition metals placed likewise, HSE06 was 0.18 eV off on average (13% of the gap). That passed our check. Against 9 measured levels in insulators, which are less surely assigned, HSE06 gave a value for 7, and was 0.54 eV off on average (8% of the insulator's calculated gap), mostly too low. That missed our marks, but beat predicting no change between like cases. Against 36 measured valence offsets at insulators, HSE06 was 0.73 eV off on average (36% of their size), mostly too low. That missed our marks, but beat predicting no change between like cases. HSE06's isotropic hyperfine couplings were a median of 22% from 9 measured ones. That missed our marks, but beat predicting no change between like cases. For SiO₂ on strained Si₀.₅Ge₀.₅(001), the HSE06 barrier for electrons from Si₀.₅Ge₀.₅ into amorphous SiO₂, as a mean over its interfaces, is 0.70 eV (23%) under one laboratory's measurement. On SiO₂ on strained Si₀.₅Ge₀.₅(001): The disorder of so small a cell leaves a built-in field of about 0.5 V/nm in the film, in HSE06, which shifts its levels with depth."], "members": [{"member": "B in place of the Si", "HSE06": -0.53, "HISS": -0.44, "r²SCAN": -0.47}, {"member": "Cl", "note": "The stack was built round an H atom at this site, so a larger passivant may have less room than one that was there as the insulator grew.", "HSE06": -1.33, "HISS": -1.44, "r²SCAN": -1.54}, {"member": "F", "note": "The stack was built round an H atom at this site, so a larger passivant may have less room than one that was there as the insulator grew.", "HSE06": -4.82, "HISS": -5.06, "r²SCAN": -4.95}, {"member": "H", "HSE06": -1.05, "HISS": -1.12, "r²SCAN": -1.01}, {"member": "NH₂", "note": "The stack was built round an H atom at this site, so a larger passivant may have less room than one that was there as the insulator grew.", "HSE06": -1.54, "HISS": -1.73, "r²SCAN": -1.66}, {"member": "OH", "note": "The stack was built round an H atom at this site, so a larger passivant may have less room than one that was there as the insulator grew.", "HSE06": -3.98, "HISS": -4.21, "r²SCAN": -4.07}, {"member": "P in place of the Si", "HSE06": -0.25, "HISS": -0.17, "r²SCAN": -0.17}, {"member": "SH", "note": "The stack was built round an H atom at this site, so a larger passivant may have less room than one that was there as the insulator grew.", "HSE06": 0.0, "HISS": -0.11, "r²SCAN": -0.09}, {"member": "Sb in place of the Si", "HSE06": 0.31, "HISS": 0.37, "r²SCAN": 0.29}], "agreement": {"margin": 0.05, "all methods": {"on_each_member's_sign": {"agree": 8, "disagree": 0, "too_close_to_tell": 1}, "on_each_pair's_order": {"agree": 36, "disagree": 0}}, "HISS against HSE06": {"on_each_member's_sign": {"agree": 8, "disagree": 0, "too_close_to_tell": 1}, "on_each_pair's_order": {"agree": 36, "disagree": 0}, "mean_difference": -0.08, "mean_absolute_difference_as_percent_of_the_mean_size": 8.5, "mean_absolute_difference_in_changes_between_members_as_percent_of_their_mean_size": 7.8}, "r²SCAN against HSE06": {"on_each_member's_sign": {"agree": 8, "disagree": 0, "too_close_to_tell": 1}, "on_each_pair's_order": {"agree": 36, "disagree": 0}, "mean_difference": -0.0533, "mean_absolute_difference_as_percent_of_the_mean_size": 6.1, "mean_absolute_difference_in_changes_between_members_as_percent_of_their_mean_size": 5.9}}}, {"quantity": "the binding energy against the free atoms or radicals, in eV, with the Fermi level at mid-gap in Si₀.₅Ge₀.₅", "methods_and_checks": ["Plane-wave PAW DFT, with waves that fade out about a cutoff of 510 eV and end at 561, the one k-point (¼, ¼, ¼) and 0.01 eV of Gaussian smearing. The meta-GGA r²SCAN and the screened hybrid HSE06 each relaxed all the atoms, at a fixed lattice. The learned potential PET-MAD proposed the forms. Each defect is in its lowest held charge, and a group such as OH is whole unless a note says otherwise. A layer's band edges are calculated apart, in the same functional on a k-mesh, and lined up by the potential at its inner atoms. They are the bulk material's, and lack a thin layer's confinement, though a monolayer's are those of the lone sheet. A crystal's have r²SCAN's shift from spin–orbit coupling, which nothing else has, and a glass's lie in the tails of its bands. Against 10 measured activation energies of H₂'s reaction with dangling bonds and of the H's loss, with zero-point terms, HSE06 was 0.35 eV off on average (16% of their size). That missed our marks, but beat predicting no change between like cases. The others' mean misses were: HISS 0.36 eV (17%), r²SCAN 0.39 eV (18%). At the Si and Ge of a channel, its barriers counted from H₂ in the gas were on average 0.33 eV too low (21%), and its energies to free an H atom 0.48 eV too high (18%). Some of the measured barriers count from H₂ dissolved in the oxide, which could move that first error by 0.1 eV (6%) either way. Those are all in Si, SiGe, SiC or SiO₂, and no other material's, passivant's or step's energy was checked. r²SCAN's anharmonic X–H stretches were on average 2.6% from 12 measured ones, some of them on free surfaces. That failed our check, as it did no better between like cases than predicting no change. Against 10 measured levels of dangling bonds at Si and SiC under SiO₂, HSE06 was 0.58 eV off on average (28% of the gap). That failed our check, as it did no better between like cases than predicting no change. On Si its +1/0 levels were on average 0.31 eV too low (28%), and its 0/−1 levels 0.13 eV too high (12%). On SiC those of a C adatom over a second-layer C, which may not be the measured centre, were 2.01 eV too high (62%). Against 46 measured levels of main-group defects in bulk crystals, placed in the middle of such stacks' channels, HSE06 gave a value for 43, and was 0.13 eV off on average (7% of the gap). That missed our marks, but beat predicting no change between like cases. Against 24 measured levels of transition metals placed likewise, HSE06 was 0.18 eV off on average (13% of the gap). That passed our check. Against 9 measured levels in insulators, which are less surely assigned, HSE06 gave a value for 7, and was 0.54 eV off on average (8% of the insulator's calculated gap), mostly too low. That missed our marks, but beat predicting no change between like cases. Against 36 measured valence offsets at insulators, HSE06 was 0.73 eV off on average (36% of their size), mostly too low. That missed our marks, but beat predicting no change between like cases. HSE06's isotropic hyperfine couplings were a median of 22% from 9 measured ones. That missed our marks, but beat predicting no change between like cases. For SiO₂ on strained Si₀.₅Ge₀.₅(001), the HSE06 barrier for electrons from Si₀.₅Ge₀.₅ into amorphous SiO₂, as a mean over its interfaces, is 0.70 eV (23%) under one laboratory's measurement. On SiO₂ on strained Si₀.₅Ge₀.₅(001): The disorder of so small a cell leaves a built-in field of about 0.5 V/nm in the film, in HSE06, which shifts its levels with depth."], "members": [{"member": "Cl", "note": "The stack was built round an H atom at this site, so a larger passivant may have less room than one that was there as the insulator grew.", "HSE06": 2.63, "HISS": 2.65, "r²SCAN": 2.83}, {"member": "F", "note": "The stack was built round an H atom at this site, so a larger passivant may have less room than one that was there as the insulator grew.", "HSE06": 5.6, "HISS": 5.71, "r²SCAN": 5.8}, {"member": "H", "HSE06": 3.32, "HISS": 3.39, "r²SCAN": 3.35}, {"member": "NH₂", "note": "The stack was built round an H atom at this site, so a larger passivant may have less room than one that was there as the insulator grew.", "HSE06": 3.02, "HISS": 3.08, "r²SCAN": 3.14}, {"member": "OH", "note": "The stack was built round an H atom at this site, so a larger passivant may have less room than one that was there as the insulator grew.", "HSE06": 4.37, "HISS": 4.44, "r²SCAN": 4.52}, {"member": "SH", "note": "The stack was built round an H atom at this site, so a larger passivant may have less room than one that was there as the insulator grew.", "HSE06": 1.35, "HISS": 1.35, "r²SCAN": 1.53}], "agreement": {"margin": 0.05, "all methods": {"on_each_member's_sign": {"agree": 6, "disagree": 0}, "on_each_pair's_order": {"agree": 15, "disagree": 0}}, "HISS against HSE06": {"on_each_member's_sign": {"agree": 6, "disagree": 0}, "on_each_pair's_order": {"agree": 15, "disagree": 0}, "mean_difference": 0.055, "mean_absolute_difference_as_percent_of_the_mean_size": 1.6, "mean_absolute_difference_in_changes_between_members_as_percent_of_their_mean_size": 2.7}, "r²SCAN against HSE06": {"on_each_member's_sign": {"agree": 6, "disagree": 0}, "on_each_pair's_order": {"agree": 15, "disagree": 0}, "mean_difference": 0.147, "mean_absolute_difference_as_percent_of_the_mean_size": 4.3, "mean_absolute_difference_in_changes_between_members_as_percent_of_their_mean_size": 4.2}}}]}